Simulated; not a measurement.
{"material": "amorphous Hf₉₃Al₇ oxide", "nominal_atomic_percent": {"Al": 2.36, "Hf": 31.37, "O": 66.27}, "how_its_cells_were_made": "The learned potential PET-MAD-S 1.6 cooled 6 melts of about 100 atoms (starting temperature 4300 to 4500 K) at 94 to 99 K/ps, with its pressure corrected to DFT's, to 45% of their starting temperature, and then to 300 K in a few ps. VASP, in r²SCAN+rVV10 without spin, then relaxed each glass's atoms and volume at 0 K. Springs kept the hot anions from pairing. So fast a quench leaves more disorder than a real glass has, and the composition may really crystallise or unmix.", "cell": "Number 5 of 6. One cell's values scatter about the glass's.", "atoms_in_the_cell": {"Al": 2, "Hf": 32, "O": 67}, "structure": {"method": "A learned potential's quench, last relaxed in r²SCAN+rVV10 by our DFT code.", "cubic_cell_side_angstrom": 10.599, "positions_angstrom": {"Al": [[0.05, 3.29, 2.11], [4.15, 1.55, 2.75]], "Hf": [[9.38, 9.97, 5.17], [8.14, 5.05, 3.78], [1.18, 8.78, 6.95], [5.43, 9.25, 0.65], [0.15, 7.38, 3.33], [0.87, 5.39, 5.88], [5.88, 2.81, 5.57], [0.2, 3.88, 8.82], [7.42, 0.98, 2.25], [5.84, 5.39, 8.71], [2.67, 4.22, 0.43], [5.77, 5.93, 1.19], [5.0, 5.9, 5.56], [9.78, 6.03, 0.41], [9.04, 8.17, 8.42], [0.32, 1.16, 10.41], [9.66, 2.62, 5.23], [5.6, 8.51, 8.2], [8.24, 0.75, 8.19], [2.03, 8.89, 10.39], [3.76, 8.51, 3.13], [2.2, 1.69, 5.24], [5.28, 2.03, 10.5], [2.48, 6.55, 8.65], [7.95, 3.55, 10.22], [1.05, 10.55, 2.82], [6.24, 10.39, 5.29], [8.42, 5.44, 6.92], [3.3, 3.51, 7.54], [3.03, 4.72, 3.58], [9.28, 9.31, 0.92], [3.43, 0.3, 7.95]], "O": [[9.78, 9.34, 3.03], [2.24, 10.38, 6.32], [0.69, 10.02, 0.88], [0.71, 8.01, 8.93], [7.61, 5.44, 0.32], [0.21, 8.46, 5.13], [7.34, 4.18, 8.24], [3.74, 2.5, 1.16], [1.97, 7.0, 6.63], [7.31, 9.61, 1.42], [4.06, 1.91, 6.23], [2.94, 0.32, 3.47], [9.87, 6.8, 7.18], [8.75, 7.71, 10.36], [4.95, 9.78, 6.78], [9.13, 0.84, 1.24], [3.05, 8.73, 8.39], [5.21, 9.49, 3.91], [1.63, 4.79, 7.74], [7.28, 6.88, 8.02], [7.02, 2.7, 1.31], [4.97, 10.13, 9.47], [3.98, 5.11, 1.77], [7.01, 6.0, 5.5], [3.17, 2.72, 3.74], [7.38, 9.48, 8.31], [1.82, 2.19, 7.23], [5.66, 7.39, 10.02], [5.13, 4.3, 4.36], [9.6, 5.76, 4.96], [1.52, 2.81, 9.99], [1.52, 4.3, 2.08], [9.9, 9.56, 7.18], [3.67, 4.89, 9.16], [1.43, 6.0, 4.01], [5.68, 4.08, 10.3], [9.47, 10.2, 9.63], [4.67, 6.74, 7.5], [2.92, 7.13, 10.48], [7.81, 3.59, 5.34], [9.39, 6.01, 2.43], [3.94, 6.77, 4.14], [0.23, 7.63, 1.19], [3.02, 4.72, 5.72], [7.04, 1.71, 9.49], [6.72, 1.29, 6.67], [0.84, 1.74, 1.79], [5.39, 0.65, 1.5], [5.13, 7.71, 1.88], [1.87, 0.17, 9.36], [9.32, 3.32, 3.28], [0.94, 3.38, 4.95], [9.97, 3.97, 6.84], [5.21, 4.25, 7.01], [8.08, 0.7, 4.15], [1.1, 5.38, 10.12], [0.33, 0.88, 4.49], [9.28, 1.15, 6.48], [3.46, 9.48, 1.19], [5.65, 1.56, 3.93], [9.56, 2.21, 9.13], [1.76, 8.6, 3.05], [9.79, 3.8, 0.63], [6.67, 5.84, 2.83], [7.67, 9.09, 5.57], [9.34, 5.17, 9.12], [4.1, 2.07, 8.86]]}}, "density": {"method": "The volume that VASP's r²SCAN+rVV10 gave after the learned potential's quench.", "known_error": "It was 4% from the measured density (root mean square) in 45 oxide glasses and dense films.", "g_per_cm3": 9.54}, "thermal_conductivity": {"method": "Calculated by the harmonic theory of Allen and Feldman, in r²SCAN+rVV10 without spin, by our plane-wave PAW DFT code. That relaxed the cell's atoms again at its volume, to 0.003 eV/Å, and found its force constants by perturbation theory, at 500 eV and Γ. They were interpolated to 4×4×4 wavevectors, with the long-ranged forces of the Born charges. A mode's diffusivity sums its couplings to the others by the heat flux, and we gave that sum's delta function a Gaussian's standard deviation of 1.2 meV, which is four spacings of the lower half of the modes. The modes have Bose–Einstein statistics, and the structure is frozen at every temperature. Anharmonicity, the long free paths of sound waves, any electrons' heat and a film's interfaces are left out.", "known_error": "It usually reads low, and it failed its check on films. For about 55 bulk oxide glasses at room temperature, it gave a median 0.8 of the measured value, and 0.65 to 1.1 for eight in ten. About a quarter of those were measured as diffusivities, which we multiplied by our own heat capacities. For 19 oxide and nitride films the median was 0.8 too, but that range was 0.5 to 1.6, and it predicted the changes between one laboratory's films no better than assuming none. In–Zn and In–Ga–Zn oxides read 0.45 to 0.75, and no oxide of Hf or Zr could be checked. Other temperatures are nearly unchecked, and the cold values can be much lower still, as Si₃N₄'s was at 100 K.", "at_300_k_w_per_m_k": 0.903, "along_x_y_and_z_at_300_k_w_per_m_k": [0.898, 0.899, 0.912], "by_temperature_w_per_m_k": {"100 K": 0.429, "150 K": 0.599, "200 K": 0.733, "250 K": 0.831, "300 K": 0.903, "400 K": 0.992, "500 K": 1.04, "600 K": 1.07}}, "dielectric_response": {"method": "Perturbation theory in r²SCAN+rVV10 by our DFT code, on a shifted 2×2×2 mesh, with the ions' part from the harmonic modes at Γ. One soft mode can dominate that part in a cell.", "known_error": "These weren't themselves checked against measurements. In 356 oxide cells both constants were a median 2% above those of a method in VASP, whose static constant erred by about 25% against measured oxides. That one was 1.6 to 1.8 times too high for five of nine films with much La or Zr, and only 0.4 to 0.6 of the four highest measured constants, those of Nb₂O₅, SrTa₂O₆, LaLuO₃ and a bismuth borate.", "electronic_dielectric_constant": 4.46, "static_dielectric_constant": 22.7, "mean_born_charges_e": {"Al": 3.22, "Hf": 4.98, "O": -2.48}}, "run_times": ["r²SCAN+rVV10 relaxation, perturbation theory with a field and Allen–Feldman sums in our DFT code (101 atoms): 940 s on 16 vCPUs (AMD EPYC)."]}